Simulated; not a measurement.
{"material": "Cmce Ga(001) on Ccce AuSn₄(001)", "family": "joints between two conductors", "design": {"substrate": "AuSn4", "film": "Ga", "fit": 1}, "method": "One abrupt interface between two stoichiometric slabs in vacuum, at 0 K, with the film strained to the substrate. Indices are on the axes of each space group's standard setting. Each crystal was relaxed beforehand in r²SCAN+rVV10 in VASP. The learned potential PET-MAD ranked its faces and endings, and with D3 chose the arrangement, and but for magnetic metals and some other magnets set the film's thinning and inner displacements and each slab's far face, which DFT holds as they are. r²SCAN+rVV10 in our DFT code (PAW, 480 eV, dipole correction) relaxed up to 6 Å on each side of the interface, and the same atoms of each slab alone, for up to three pairs of endings. The values are those of the pair with the highest work of separation less the cost of its two cuts, which is the potential's less what the bare slabs gain in DFT.", "check_against_measurements": {"summary": "The works were compared with published values for 30 pairs. The 6 pairs of solid elements, whose values rest on estimated surface energies, were 0.27 J/m² off (root mean square), but the 24 of a metal on a carbide, nitride or boride, mostly measured as liquid drops and then raised by 28% (the median by which the solid metals' calculated surface energies exceed their liquids' measured surface tensions), were 1.3 J/m² too high on average, and their differences hardly beat predicting none (1.15 against 1.26 J/m²). The work functions of 41 faces, nearly all of elements, were 0.31 eV off, and 0.11 eV too low on average. Works between other compounds, and the distance, are unchecked. About a fifth of the library was added after this comparison: most of its magnets, ordered alloys and semimetals, every crystal of over 24 atoms, and those with Pr, Nd or a noble gas.", "properties": {"work of separation": {"bar": "missed, with an error in a change of 1.18 J/m², against a bar of 0.45 and 1.44 for predicting no change", "least_change_taken_as_resolved": "1.45 J/m²"}, "contact potential": {"bar": "missed, with an error in a change of 0.41 eV, against a bar of 0.30 and 0.82 for predicting no change", "least_change_taken_as_resolved": "0.45 eV"}}}, "warnings": ["Nothing tests how far the two crystals would react in time, or whether this interface could be grown. Other faces, endings or oxygen contents can give very different values."], "caution": "Some of these results are doubtful; see the notes after them.", "substrate": {"formula": "AuSn4", "space_group": "Ccce", "lattice_lengths_A": [6.533, 11.803, 6.516], "face": "(001)", "cells_in_the_ending": 1, "outer_planes_before_relaxing": "Sn₂, Au at 1.1 Å, Sn₂ at 2.2 Å", "on_the_relaxed_bare_face": "each element's outermost atom lies at a depth of 0.0 Å for Sn and 1.4 Å for Au", "bare_work_function_eV": 4.36}, "film": {"formula": "Ga", "space_group": "Cmce", "lattice_lengths_A": [4.465, 7.564, 4.483], "face": "(001)", "cells_in_the_ending": 1, "outer_planes_before_relaxing": "Ga, Ga at 0.8 Å, Ga at 2.2 Å, Ga at 3.0 Å", "note": "The lattice lengths are the unstrained crystal's, and the bare levels the strained film's.", "bare_work_function_eV": 4.23}, "fit": "7 cells of Ga(001) on 3 of AuSn₄(001), with [130] along [310], in 115.7 Å² and 144 atoms; the film is strained by +0.3% and −2.5% in the plane and +1.1% along its normal", "values": {"work_of_separation_J_per_m2": 1.04, "shortest_distance_across_A": 2.66, "contact_potential_eV": -0.13}, "standard_errors": {}, "definitions": {"work_of_separation_J_per_m2": "The energy to part the interface into two relaxed slabs, with the film still strained.", "shortest_distance_across_A": "The shortest distance between an atom of the substrate and one of the film.", "contact_potential_eV": "The film's work function less the substrate's, on the bare faces that join."}, "search": ["the learned potential PET-MAD, with D3's dispersion, relaxed 32 placings, and has a work of separation of 0.96 J/m² for this one", "AuSn₄ ends, before relaxing and in one cell of its face, in Sn₂, Au at 1.1 Å, Sn₂ at 2.2 Å", "Ga ends, before relaxing and in one cell of its face, in Ga, Ga at 0.8 Å, Ga at 2.2 Å, Ga at 3.0 Å"], "other_endings": [], "bonding": "shortest distance across 2.66 Å (Ga–Sn, the film's atom first); contacts within 1.17 times their covalent radii and 0.7 Å of both atoms' shortest: Ga–Sn 11.2 per nm² at 2.66–3.02 Å, Ga–Au 0.9 per nm² at 2.70 Å", "structure": {"cell_A": [[9.799, 5.901, 0.0], [-9.799, 5.901, 0.0], [0.0, 0.0, 40.32]], "symbols": "Sn Sn Au Sn Sn Sn Sn Au Sn Sn Sn Sn Au Sn Sn Sn Sn Au Sn Sn Sn Sn Au Sn Sn Sn Sn Au Sn Sn Sn Sn Au Sn Sn Sn Sn Au Sn Sn Sn Sn Au Sn Sn Sn Sn Au Sn Sn Sn Sn Au Sn Sn Sn Sn Au Sn Sn Ga Ga Ga Ga Ga Ga Ga Ga Ga Ga Ga Ga Ga Ga Ga Ga Ga Ga Ga Ga Ga Ga Ga Ga Ga Ga Ga Ga Ga Ga Ga Ga Ga Ga Ga Ga Ga Ga Ga Ga Ga Ga Ga Ga Ga Ga Ga Ga Ga Ga Ga Ga Ga Ga Ga Ga Ga Ga Ga Ga Ga Ga Ga Ga Ga Ga Ga Ga Ga Ga Ga Ga Ga Ga Ga Ga Ga Ga Ga Ga Ga Ga Ga Ga", "substrate_atoms": 60, "positions_from_the_learned_potential_A": [[2.02, 7.29, 7.41], [1.27, 10.41, 7.42], [0.0, 5.91, 8.63], [-2.24, 7.46, 9.32], [-4.28, 4.35, 9.32], [1.18, 7.48, 10.59], [2.09, 10.23, 10.58], [-3.27, 5.9, 11.61], [-1.07, 7.45, 12.68], [-5.46, 4.36, 12.68], [2.2, 7.45, 13.77], [1.07, 10.26, 13.77], [0.01, 5.89, 14.77], [-1.96, 7.56, 15.8], [-4.43, 4.33, 15.74], [1.31, 7.75, 18.64], [2.07, 10.32, 17.23], [-3.2, 5.91, 17.64], [-1.39, 6.85, 19.39], [-5.28, 4.62, 18.92], [-4.52, 7.29, 7.41], [4.53, 4.51, 7.42], [-6.53, 5.91, 8.63], [1.02, 1.56, 9.32], [-1.02, 10.26, 9.32], [-5.36, 7.48, 10.59], [5.36, 4.33, 10.58], [-0.0, 0.0, 11.61], [2.2, 1.55, 12.68], [-2.2, 10.26, 12.68], [-4.33, 7.45, 13.77], [4.33, 4.36, 13.77], [-6.59, 5.93, 14.88], [1.08, 1.6, 15.93], [-1.03, 10.35, 16.0], [-5.3, 7.54, 16.9], [5.49, 4.46, 17.15], [-0.02, 0.16, 18.22], [2.43, 1.65, 19.03], [7.44, 5.01, 19.33], [-1.25, 1.39, 7.41], [-2.0, 4.51, 7.42], [6.54, 5.91, 8.63], [4.29, 7.46, 9.32], [2.25, 4.35, 9.32], [-2.09, 1.58, 10.59], [-1.17, 4.33, 10.58], [3.27, 5.9, 11.61], [5.46, 7.45, 12.68], [1.07, 4.36, 12.68], [-1.07, 1.55, 13.77], [-2.2, 4.36, 13.77], [6.57, 5.89, 14.9], [4.39, 7.48, 15.77], [2.13, 4.42, 15.84], [-2.22, 1.64, 17.09], [-0.96, 4.38, 16.99], [3.26, 6.0, 17.82], [5.17, 7.65, 18.94], [1.36, 4.4, 19.04], [-0.87, 6.27, 32.86], [1.42, 7.24, 32.91], [-2.7, 6.47, 30.87], [2.06, 8.13, 30.31], [-1.27, 6.86, 28.66], [0.91, 7.69, 27.92], [-2.59, 6.42, 26.43], [2.22, 8.15, 25.65], [-1.29, 6.83, 24.14], [0.88, 7.71, 23.37], [-2.56, 6.33, 21.91], [2.27, 8.12, 21.12], [-3.67, 2.89, 32.86], [-1.38, 3.87, 32.91], [4.3, 8.99, 30.87], [-0.74, 4.76, 30.31], [-4.07, 3.49, 28.66], [-1.89, 4.31, 27.92], [4.41, 8.95, 26.43], [-0.57, 4.74, 25.66], [-4.17, 3.52, 24.09], [-1.89, 4.21, 23.44], [4.49, 8.95, 21.75], [-0.52, 4.73, 21.15], [3.33, 5.42, 32.86], [5.62, 6.4, 32.91], [1.5, 5.62, 30.87], [6.26, 7.29, 30.31], [2.93, 6.02, 28.66], [5.11, 6.84, 27.92], [1.61, 5.58, 26.43], [6.41, 7.3, 25.65], [2.88, 6.01, 24.13], [5.08, 6.84, 23.39], [1.73, 5.66, 21.77], [6.53, 7.15, 21.22], [0.53, 2.05, 32.86], [2.82, 3.02, 32.91], [-1.3, 2.25, 30.87], [3.46, 3.91, 30.31], [0.13, 2.65, 28.66], [2.31, 3.47, 27.92], [-1.19, 2.2, 26.43], [3.61, 3.92, 25.66], [0.05, 2.56, 24.07], [2.22, 3.49, 23.35], [-1.04, 2.26, 21.57], [3.54, 3.84, 21.01], [7.53, 4.58, 32.86], [0.02, 11.45, 32.91], [5.7, 4.78, 30.87], [0.66, 0.54, 30.31], [7.13, 5.18, 28.66], [9.31, 6.0, 27.92], [5.81, 4.73, 26.43], [0.81, 0.55, 25.66], [7.06, 5.18, 24.1], [9.26, 5.99, 23.3], [5.8, 4.64, 21.73], [0.64, 0.42, 20.82], [-5.07, 7.11, 32.86], [-2.78, 8.08, 32.91], [-6.9, 7.31, 30.87], [-2.14, 8.97, 30.31], [-5.47, 7.71, 28.66], [-3.29, 8.53, 27.92], [-6.79, 7.26, 26.43], [-1.98, 8.98, 25.65], [-5.53, 7.77, 24.1], [-3.29, 8.54, 23.38], [-6.87, 7.23, 21.8], [-1.84, 8.9, 21.2], [1.93, 9.64, 32.86], [-5.58, 4.71, 32.91], [0.1, 9.84, 30.87], [-4.94, 5.6, 30.31], [1.53, 10.24, 28.66], [-6.09, 5.16, 27.92], [0.21, 9.79, 26.43], [-4.79, 5.63, 25.66], [1.4, 10.24, 24.13], [-6.21, 5.2, 23.48], [0.41, 9.84, 21.69], [-4.83, 5.65, 21.32]], "relaxed_positions_A": [[2.02, 7.29, 7.41], [1.27, 10.41, 7.42], [0.0, 5.91, 8.63], [-2.24, 7.46, 9.32], [-4.28, 4.35, 9.32], [1.18, 7.48, 10.59], [2.09, 10.23, 10.58], [-3.27, 5.9, 11.61], [-1.07, 7.45, 12.68], [-5.46, 4.36, 12.68], [2.2, 7.45, 13.77], [1.07, 10.26, 13.77], [0.02, 5.87, 14.77], [-2.0, 7.54, 15.8], [-4.41, 4.31, 15.75], [1.31, 7.68, 18.69], [2.06, 10.23, 17.22], [-3.22, 5.89, 17.69], [-1.43, 6.9, 19.43], [-5.32, 4.61, 18.94], [-4.52, 7.29, 7.41], [4.53, 4.51, 7.42], [-6.53, 5.91, 8.63], [1.02, 1.56, 9.32], [-1.02, 10.26, 9.32], [-5.36, 7.48, 10.59], [5.36, 4.33, 10.58], [-0.0, 0.0, 11.61], [2.2, 1.55, 12.68], [-2.2, 10.26, 12.68], [-4.33, 7.45, 13.77], [4.33, 4.36, 13.77], [-6.58, 5.91, 14.86], [1.12, 1.59, 15.93], [-1.01, 10.32, 16.0], [-5.27, 7.55, 16.85], [5.57, 4.48, 17.2], [0.02, 0.16, 18.25], [2.49, 1.47, 19.05], [7.47, 5.09, 19.4], [-1.25, 1.39, 7.41], [-2.0, 4.51, 7.42], [6.54, 5.91, 8.63], [4.29, 7.46, 9.32], [2.25, 4.35, 9.32], [-2.09, 1.58, 10.59], [-1.17, 4.33, 10.58], [3.27, 5.9, 11.61], [5.46, 7.45, 12.68], [1.07, 4.36, 12.68], [-1.07, 1.55, 13.77], [-2.2, 4.36, 13.77], [6.58, 5.89, 14.91], [4.39, 7.48, 15.76], [2.15, 4.39, 15.86], [-2.16, 1.63, 17.09], [-0.94, 4.42, 17.01], [3.3, 5.97, 17.85], [5.22, 7.63, 18.93], [1.41, 4.34, 19.07], [-0.92, 6.31, 32.87], [1.38, 7.29, 32.93], [-2.74, 6.51, 30.89], [2.02, 8.18, 30.32], [-1.32, 6.91, 28.68], [0.87, 7.73, 27.94], [-2.64, 6.47, 26.44], [2.19, 8.16, 25.68], [-1.3, 6.85, 24.19], [0.85, 7.75, 23.43], [-2.57, 6.39, 21.96], [2.21, 8.15, 21.17], [-3.72, 2.94, 32.87], [-1.42, 3.91, 32.93], [4.26, 9.04, 30.89], [-0.78, 4.8, 30.32], [-4.12, 3.54, 28.68], [-1.93, 4.36, 27.94], [4.36, 9.0, 26.44], [-0.59, 4.74, 25.68], [-4.15, 3.51, 24.11], [-1.91, 4.26, 23.43], [4.44, 8.98, 21.77], [-0.55, 4.75, 21.13], [3.28, 5.47, 32.87], [5.58, 6.44, 32.93], [1.46, 5.67, 30.89], [6.22, 7.33, 30.32], [2.88, 6.07, 28.68], [5.07, 6.89, 27.94], [1.56, 5.62, 26.44], [6.39, 7.3, 25.66], [2.88, 6.04, 24.17], [5.06, 6.86, 23.39], [1.66, 5.7, 21.86], [6.53, 7.26, 21.28], [0.48, 2.1, 32.87], [2.78, 3.07, 32.93], [-1.34, 2.3, 30.89], [3.42, 3.96, 30.32], [0.08, 2.7, 28.68], [2.27, 3.52, 27.94], [-1.24, 2.25, 26.44], [3.58, 3.93, 25.67], [0.05, 2.62, 24.1], [2.22, 3.53, 23.38], [-1.01, 2.28, 21.62], [3.5, 3.91, 21.01], [7.48, 4.63, 32.87], [-0.02, 11.5, 32.93], [5.65, 4.83, 30.89], [0.62, 0.59, 30.32], [7.08, 5.23, 28.68], [9.27, 6.05, 27.94], [5.76, 4.78, 26.44], [0.78, 0.58, 25.68], [7.06, 5.19, 24.13], [9.24, 6.03, 23.34], [5.77, 4.71, 21.74], [0.64, 0.39, 20.87], [-5.12, 7.16, 32.87], [-2.82, 8.13, 32.93], [-6.94, 7.36, 30.89], [-2.18, 9.02, 30.32], [-5.52, 7.75, 28.68], [-3.33, 8.58, 27.94], [-6.83, 7.31, 26.44], [-2.02, 9.0, 25.65], [-5.53, 7.75, 24.14], [-3.34, 8.6, 23.36], [-6.89, 7.27, 21.86], [-1.84, 8.93, 21.24], [1.88, 9.69, 32.87], [-5.62, 4.76, 32.93], [0.06, 9.88, 30.89], [-4.98, 5.65, 30.32], [1.48, 10.28, 28.68], [-6.13, 5.2, 27.94], [0.16, 9.84, 26.44], [-4.81, 5.64, 25.65], [1.39, 10.27, 24.19], [-6.23, 5.18, 23.46], [0.38, 9.85, 21.81], [-4.82, 5.66, 21.33]], "largest_force_eV_per_A": 0.029}, "notes_on_the_results": {"warnings": ["The joined cell has rearranged, moving an atom of Sn in AuSn₄ by 1.7 Å, and another search could end elsewhere."]}, "run_times": ["structure search with the learned potential PET-MAD and D3 (144 atoms): 212 s on 16 vCPUs (AMD EPYC).", "r²SCAN+rVV10 relaxation of a slab in our DFT code, 3 runs (60 to 144 atoms): 74 to 440 s each on 16 vCPUs (AMD EPYC).", "r²SCAN+rVV10 single point of a slab in our DFT code (144 atoms): 246 s on 60 vCPUs (Intel Xeon).", "r²SCAN+rVV10 single point of a slab in our DFT code, 2 runs (60 to 84 atoms): 88 to 130 s each on 16 vCPUs (AMD EPYC)."]}